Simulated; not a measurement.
{"material": "amorphous Zr₀.₉Sr₀.₁O₁.₉ on 4H-SiC", "family": "amorphous insulators on GaN and silicon carbide", "design": {"channel": "4H-SiC", "host": "Zr", "guest": "Sr", "share": 0.1, "nitrogen": 0}, "what": "one periodic stack of amorphous Zr₀.₉Sr₀.₁O₁.₉ and 4H-SiC(0001), with two interfaces", "formula": "Sr3Zr29C120H24O73Si120", "method": "Quenched from the melt with the learned potential PET-MAD, and partly relaxed in r²SCAN with the channel's inner planes held. The barriers use this stack's line-up, HSE06 edges for the channel, and dielectric-dependent PBE0 edges for the vibrating glass. The channel is two mirrored halves, whose backs are capped with hydrogen and face each other across a gap.", "check_against_measurements": {"summary": "Barriers for holes were compared with 18 photoemission values from three groups, mostly of simple oxides on GaN. A change of insulator within one group's values was 0.63 eV off, against 1.03 eV for predicting no change, but among the metal oxides alone it was hardly better than predicting no change. Barriers for electrons failed the same check (1.6 eV off, no better than no change), and oxynitrides, the interface's own dipole and the other properties are unchecked.", "properties": {"barrier for holes": {"bar": "missed, with an error in a change of 0.63 eV, where 0.5 was allowed and predicting no change gives 1.03", "least_change_taken_as_resolved": "0.65 eV"}}, "failed": {"barrier for electrons": "an error in a change of 1.63 eV, against a bar of 0.50 and 1.60 for predicting no change"}}, "known_limit": "Against 12 measured cases on GaN and SiC, ten of this method's conduction edges were within about 0.8 eV, as often high as low. MgO's was about 3 eV too low, and that of an oxide of Al and Ti 1.5 eV too high. So a change in the barrier for electrons between insulators was no better than predicting none.", "caveats": ["By our own rule, a cell is partly crystallised if its cations' strongest Bragg peak is over half a perfect crystal's. Glassy ones have 0.15 to 0.4 of it, and some lie between.", "The hybrid's gaps of these glasses can miss those of real films by about 2 eV either way. Silica's is 9.9 eV against a measured 8.9 (Afanas'ev and Stesmans, 2000), and MgO's barriers on GaN are 2.3 eV for holes and 0.1 for electrons, against a measured 1.2 and 2.8 (Supardan and colleagues, 2019)."], "quench_ps": 13.8, "partly_crystallised": false, "strongest_bragg_peak_of_the_cations": 0.293, "barriers_ev": {"electrons": 0.173, "holes": 2.263}, "r2scan_gap_at_one_k_point_ev": 2.654, "largest_force_left_ev_angstrom": 0.263, "structure_from_learned_potential": {"lattice_angstrom": [[9.228, 5.328, 0.0], [-9.228, 5.328, 0.0], [0.0, 0.0, 44.242]], "sites_fractional": [["Si", 0.012, 0.5061, 0.6207], ["Si", 0.1702, 0.837, 0.6191], ["Si", 0.0047, 0.0066, 0.6198], ["Si", 0.1734, 0.3361, 0.6204], ["Si", 0.3392, 0.672, 0.6184], ["Si", 0.3377, 0.1698, 0.6216], ["Si", 0.5072, 0.509, 0.6195], ["Si", 0.6765, 0.84, 0.6201], ["Si", 0.5022, 0.0014, 0.6196], ["Si", 0.6723, 0.3375, 0.6202], ["Si", 0.8373, 0.6672, 0.6196], ["Si", 0.8383, 0.1706, 0.6186], ["C", 0.1735, 0.6727, 0.6046], ["C", 0.3373, 0.0048, 0.6057], ["C", 0.1729, 0.1703, 0.6059], ["C", 0.3373, 0.5035, 0.6056], ["C", 0.5073, 0.8376, 0.6058], ["C", 0.5037, 0.3377, 0.6069], ["C", 0.6727, 0.6719, 0.6051], ["C", 0.8387, 0.004, 0.6048], ["C", 0.6688, 0.1691, 0.6056], ["C", 0.8399, 0.5019, 0.606], ["C", 0.0027, 0.8372, 0.6062], ["C", 0.0071, 0.3368, 0.6058], ["Si", 0.1675, 0.6675, 0.5624], ["Si", 0.3339, 0.0011, 0.5628], ["Si", 0.1678, 0.1673, 0.5629], ["Si", 0.3335, 0.5002, 0.5626], ["Si", 0.5014, 0.8342, 0.5627], ["Si", 0.5003, 0.3338, 0.5632], ["Si", 0.6676, 0.6676, 0.5626], ["Si", 0.8341, 0.0003, 0.5624], ["Si", 0.6667, 0.1671, 0.5627], ["Si", 0.8344, 0.5, 0.563], ["Si", 0.0002, 0.834, 0.5629], ["Si", 0.0015, 0.334, 0.5629], ["C", 0.1667, 0.5, 0.5484], ["C", 0.3333, 0.8333, 0.5484], ["C", 0.1667, 1.0, 0.5484], ["C", 0.3333, 0.3333, 0.5484], ["C", 0.5, 0.6667, 0.5484], ["C", 0.5, 0.1667, 0.5484], ["C", 0.6667, 0.5, 0.5484], ["C", 0.8333, 0.8333, 0.5484], ["C", 0.6667, 1.0, 0.5484], ["C", 0.8333, 0.3333, 0.5484], ["C", 0.0, 0.6667, 0.5484], ["C", 0.0, 0.1667, 0.5484], ["Si", 0.1667, 0.5, 0.5056], ["Si", 0.3333, 0.8333, 0.5056], ["Si", 0.1667, 1.0, 0.5056], ["Si", 0.3333, 0.3333, 0.5056], ["Si", 0.5, 0.6667, 0.5056], ["Si", 0.5, 0.1667, 0.5056], ["Si", 0.6667, 0.5, 0.5056], ["Si", 0.8333, 0.8333, 0.5056], ["Si", 0.6667, 1.0, 0.5056], ["Si", 0.8333, 0.3333, 0.5056], ["Si", 0.0, 0.6667, 0.5056], ["Si", 0.0, 0.1667, 0.5056], ["C", 0.1667, 0.6667, 0.4913], ["C", 0.3333, 0.0, 0.4913], ["C", 0.1667, 0.1667, 0.4913], ["C", 0.3333, 0.5, 0.4913], ["C", 0.5, 0.8333, 0.4913], ["C", 0.5, 0.3333, 0.4913], ["C", 0.6667, 0.6667, 0.4913], ["C", 0.8333, 0.0, 0.4913], ["C", 0.6667, 0.1667, 0.4913], ["C", 0.8333, 0.5, 0.4913], ["C", 0.0, 0.8333, 0.4913], ["C", 0.0, 0.3333, 0.4913], ["Si", 0.1667, 0.6667, 0.4487], ["Si", 0.3333, 0.0, 0.4487], ["Si", 0.1667, 0.1667, 0.4487], ["Si", 0.3333, 0.5, 0.4487], ["Si", 0.5, 0.8333, 0.4487], ["Si", 0.5, 0.3333, 0.4487], ["Si", 0.6667, 0.6667, 0.4487], ["Si", 0.8333, 0.0, 0.4487], ["Si", 0.6667, 0.1667, 0.4487], ["Si", 0.8333, 0.5, 0.4487], ["Si", 0.0, 0.8333, 0.4487], ["Si", 0.0, 0.3333, 0.4487], ["C", 1.0, 0.5, 0.4346], ["C", 0.1667, 0.8333, 0.4346], ["C", 0.0, 0.0, 0.4346], ["C", 0.1667, 0.3333, 0.4346], ["C", 0.3333, 0.6667, 0.4346], ["C", 0.3333, 0.1667, 0.4346], ["C", 0.5, 0.5, 0.4346], ["C", 0.6667, 0.8333, 0.4346], ["C", 0.5, 1.0, 0.4346], ["C", 0.6667, 0.3333, 0.4346], ["C", 0.8333, 0.6667, 0.4346], ["C", 0.8333, 0.1667, 0.4346], ["Si", 1.0, 0.5, 0.3918], ["Si", 0.1667, 0.8333, 0.3918], ["Si", 0.0, 0.0, 0.3918], ["Si", 0.1667, 0.3333, 0.3918], ["Si", 0.3333, 0.6667, 0.3918], ["Si", 0.3333, 0.1667, 0.3918], ["Si", 0.5, 0.5, 0.3918], ["Si", 0.6667, 0.8333, 0.3918], ["Si", 0.5, 1.0, 0.3918], ["Si", 0.6667, 0.3333, 0.3918], ["Si", 0.8333, 0.6667, 0.3918], ["Si", 0.8333, 0.1667, 0.3918], ["C", 0.1667, 0.6667, 0.3775], ["C", 0.3333, 0.0, 0.3775], ["C", 0.1667, 0.1667, 0.3775], ["C", 0.3333, 0.5, 0.3775], ["C", 0.5, 0.8333, 0.3775], ["C", 0.5, 0.3333, 0.3775], ["C", 0.6667, 0.6667, 0.3775], ["C", 0.8333, 0.0, 0.3775], ["C", 0.6667, 0.1667, 0.3775], ["C", 0.8333, 0.5, 0.3775], ["C", 0.0, 0.8333, 0.3775], ["C", 0.0, 0.3333, 0.3775], ["H", 0.1667, 0.6667, 0.3533], ["H", 0.3333, 0.0, 0.3533], ["H", 0.1667, 0.1667, 0.3533], ["H", 0.3333, 0.5, 0.3533], ["H", 0.5, 0.8333, 0.3533], ["H", 0.5, 0.3333, 0.3533], ["H", 0.6667, 0.6667, 0.3533], ["H", 0.8333, 0.0, 0.3533], ["H", 0.6667, 0.1667, 0.3533], ["H", 0.8333, 0.5, 0.3533], ["H", 0.0, 0.8333, 0.3533], ["H", 0.0, 0.3333, 0.3533], ["Si", 0.9989, 0.5019, 0.0005], ["Si", 0.1634, 0.8358, 0.9996], ["Si", 0.9976, 0.0014, 0.0012], ["Si", 0.1631, 0.3334, 0.0002], ["Si", 0.3333, 0.6708, 0.001], ["Si", 0.3309, 0.1676, 0.0], ["Si", 0.4927, 0.502, 0.0], ["Si", 0.6659, 0.8355, 0.9985], ["Si", 0.4969, 0.0006, 0.9986], ["Si", 0.6651, 0.3354, 0.0005], ["Si", 0.8355, 0.6724, 0.9978], ["Si", 0.8294, 0.163, 0.0006], ["C", 0.1647, 0.669, 0.0139], ["C", 0.3317, 0.0002, 0.0136], ["C", 0.1653, 0.1686, 0.0144], ["C", 0.3285, 0.5011, 0.0151], ["C", 0.5009, 0.8368, 0.0138], ["C", 0.4984, 0.3359, 0.0136], ["C", 0.6659, 0.6683, 0.0124], ["C", 0.8299, 0.9992, 0.0147], ["C", 0.6636, 0.167, 0.0138], ["C", 0.8325, 0.5036, 0.0135], ["C", 0.9985, 0.8346, 0.0144], ["C", 0.9958, 0.3328, 0.0139], ["Si", 0.1662, 0.6671, 0.0569], ["Si", 0.3331, 0.9998, 0.0566], ["Si", 0.1666, 0.1671, 0.0569], ["Si", 0.3325, 0.5001, 0.0572], ["Si", 0.5006, 0.8342, 0.0566], ["Si", 0.4998, 0.3339, 0.0567], ["Si", 0.667, 0.6673, 0.0561], ["Si", 0.8323, 0.9995, 0.0571], ["Si", 0.6658, 0.1664, 0.0568], ["Si", 0.8332, 0.5011, 0.0566], ["Si", 0.9996, 0.8332, 0.0569], ["Si", 0.9993, 0.3332, 0.0569], ["C", 0.1667, 0.5, 0.071], ["C", 0.3333, 0.8333, 0.071], ["C", 0.1667, 1.0, 0.071], ["C", 0.3333, 0.3333, 0.071], ["C", 0.5, 0.6667, 0.071], ["C", 0.5, 0.1667, 0.071], ["C", 0.6667, 0.5, 0.071], ["C", 0.8333, 0.8333, 0.071], ["C", 0.6667, 1.0, 0.071], ["C", 0.8333, 0.3333, 0.071], ["C", 0.0, 0.6667, 0.071], ["C", 0.0, 0.1667, 0.071], ["Si", 0.1667, 0.5, 0.1138], ["Si", 0.3333, 0.8333, 0.1138], ["Si", 0.1667, 1.0, 0.1138], ["Si", 0.3333, 0.3333, 0.1138], ["Si", 0.5, 0.6667, 0.1138], ["Si", 0.5, 0.1667, 0.1138], ["Si", 0.6667, 0.5, 0.1138], ["Si", 0.8333, 0.8333, 0.1138], ["Si", 0.6667, 1.0, 0.1138], ["Si", 0.8333, 0.3333, 0.1138], ["Si", 0.0, 0.6667, 0.1138], ["Si", 0.0, 0.1667, 0.1138], ["C", 0.1667, 0.6667, 0.1281], ["C", 0.3333, 0.0, 0.1281], ["C", 0.1667, 0.1667, 0.1281], ["C", 0.3333, 0.5, 0.1281], ["C", 0.5, 0.8333, 0.1281], ["C", 0.5, 0.3333, 0.1281], ["C", 0.6667, 0.6667, 0.1281], ["C", 0.8333, 0.0, 0.1281], ["C", 0.6667, 0.1667, 0.1281], ["C", 0.8333, 0.5, 0.1281], ["C", 0.0, 0.8333, 0.1281], ["C", 0.0, 0.3333, 0.1281], ["Si", 0.1667, 0.6667, 0.1707], ["Si", 0.3333, 0.0, 0.1707], ["Si", 0.1667, 0.1667, 0.1707], ["Si", 0.3333, 0.5, 0.1707], ["Si", 0.5, 0.8333, 0.1707], ["Si", 0.5, 0.3333, 0.1707], ["Si", 0.6667, 0.6667, 0.1707], ["Si", 0.8333, 0.0, 0.1707], ["Si", 0.6667, 0.1667, 0.1707], ["Si", 0.8333, 0.5, 0.1707], ["Si", 0.0, 0.8333, 0.1707], ["Si", 0.0, 0.3333, 0.1707], ["C", 1.0, 0.5, 0.1848], ["C", 0.1667, 0.8333, 0.1848], ["C", 0.0, 0.0, 0.1848], ["C", 0.1667, 0.3333, 0.1848], ["C", 0.3333, 0.6667, 0.1848], ["C", 0.3333, 0.1667, 0.1848], ["C", 0.5, 0.5, 0.1848], ["C", 0.6667, 0.8333, 0.1848], ["C", 0.5, 1.0, 0.1848], ["C", 0.6667, 0.3333, 0.1848], ["C", 0.8333, 0.6667, 0.1848], ["C", 0.8333, 0.1667, 0.1848], ["Si", 1.0, 0.5, 0.2276], ["Si", 0.1667, 0.8333, 0.2276], ["Si", 0.0, 0.0, 0.2276], ["Si", 0.1667, 0.3333, 0.2276], ["Si", 0.3333, 0.6667, 0.2276], ["Si", 0.3333, 0.1667, 0.2276], ["Si", 0.5, 0.5, 0.2276], ["Si", 0.6667, 0.8333, 0.2276], ["Si", 0.5, 1.0, 0.2276], ["Si", 0.6667, 0.3333, 0.2276], ["Si", 0.8333, 0.6667, 0.2276], ["Si", 0.8333, 0.1667, 0.2276], ["C", 0.1667, 0.6667, 0.2419], ["C", 0.3333, 0.0, 0.2419], ["C", 0.1667, 0.1667, 0.2419], ["C", 0.3333, 0.5, 0.2419], ["C", 0.5, 0.8333, 0.2419], ["C", 0.5, 0.3333, 0.2419], ["C", 0.6667, 0.6667, 0.2419], ["C", 0.8333, 0.0, 0.2419], ["C", 0.6667, 0.1667, 0.2419], ["C", 0.8333, 0.5, 0.2419], ["C", 0.0, 0.8333, 0.2419], ["C", 0.0, 0.3333, 0.2419], ["H", 0.1667, 0.6667, 0.2661], ["H", 0.3333, 0.0, 0.2661], ["H", 0.1667, 0.1667, 0.2661], ["H", 0.3333, 0.5, 0.2661], ["H", 0.5, 0.8333, 0.2661], ["H", 0.5, 0.3333, 0.2661], ["H", 0.6667, 0.6667, 0.2661], ["H", 0.8333, 0.0, 0.2661], ["H", 0.6667, 0.1667, 0.2661], ["H", 0.8333, 0.5, 0.2661], ["H", 0.0, 0.8333, 0.2661], ["H", 0.0, 0.3333, 0.2661], ["Zr", 0.3899, 0.6442, 0.8027], ["O", 0.0135, 0.0283, 0.6571], ["O", 0.3011, 0.8621, 0.8405], ["O", 0.1752, 0.8386, 0.656], ["O", 0.3481, 0.6061, 0.8502], ["Zr", 0.9778, 0.8098, 0.7349], ["O", 0.6551, 0.478, 0.7728], ["O", 0.1558, 0.8339, 0.9621], ["O", 0.1116, 0.0288, 0.9112], ["Zr", 0.2853, 0.7971, 0.6859], ["O", 0.8008, 0.0519, 0.7741], ["O", 0.7206, 0.1803, 0.7062], ["O", 0.1692, 0.0243, 0.7254], ["O", 0.9113, 0.7242, 0.9031], ["Zr", 0.1121, 0.2971, 0.7507], ["O", 0.7888, 0.3672, 0.848], ["O", 0.6255, 0.8916, 0.7144], ["O", 0.6227, 0.4631, 0.8712], ["O", 0.2728, 0.2793, 0.8484], ["O", 0.8713, 0.8868, 0.7069], ["O", 0.1802, 0.6216, 0.8015], ["O", 0.3013, 0.481, 0.7671], ["O", 0.2807, 0.98, 0.7901], ["Zr", 0.5494, 0.1662, 0.6872], ["O", 0.42, 0.51, 0.9041], ["O", 0.8199, 0.1559, 0.9631], ["O", 0.5263, 0.574, 0.7124], ["O", 0.6672, 0.3306, 0.6576], ["Zr", 0.1059, 0.7715, 0.8155], ["Zr", 0.052, 0.6711, 0.9288], ["Zr", 0.4777, 0.443, 0.7493], ["Zr", 0.6194, 0.9591, 0.9299], ["O", 0.4989, 0.9983, 0.961], ["Zr", 0.2591, 0.1543, 0.8136], ["O", 0.8758, 0.6346, 0.8206], ["Zr", 0.5944, 0.2337, 0.8684], ["O", 0.4699, 0.5025, 0.9636], ["O", 0.7786, 0.9384, 0.9021], ["Sr", 0.793, 0.3522, 0.7904], ["O", 0.509, 0.5432, 0.8179], ["Sr", 0.6319, 0.5027, 0.9277], ["O", 0.4884, 0.9922, 0.6571], ["Sr", 0.8843, 0.4598, 0.6954], ["O", 0.9861, 0.9976, 0.965], ["O", 0.4981, 0.2683, 0.7225], ["Zr", 0.4663, 0.9986, 0.8131], ["O", 0.0381, 0.5183, 0.6564], ["Zr", 0.2968, 0.5078, 0.9382], ["O", 0.05, 0.7214, 0.7703], ["Zr", 0.374, 0.0859, 0.7488], ["Zr", 0.6936, 0.9352, 0.8574], ["O", 0.4629, 0.185, 0.8305], ["O", 0.8784, 0.8339, 0.774], ["O", 0.8686, 0.4741, 0.9084], ["O", 0.1757, 0.5744, 0.9112], ["Zr", 0.6065, 0.9055, 0.7573], ["Zr", 0.8034, 0.0417, 0.6912], ["O", 0.675, 0.3386, 0.9627], ["Zr", 0.9132, 0.0057, 0.8051], ["O", 0.0014, 0.1741, 0.7128], ["O", 0.3572, 0.2474, 0.7723], ["Zr", 0.9171, 0.8968, 0.9262], ["Zr", 0.8174, 0.3151, 0.938], ["O", 0.1143, 0.7302, 0.7164], ["O", 0.334, 0.1659, 0.6599], ["O", 0.9946, 0.5004, 0.9626], ["O", 0.7596, 0.8174, 0.8317], ["O", 0.3295, 0.1619, 0.9636], ["O", 0.0789, 0.9625, 0.8234], ["Zr", 0.7164, 0.6605, 0.7979], ["O", 0.3839, 0.7936, 0.7675], ["O", 0.8142, 0.6278, 0.7182], ["O", 0.3978, 0.9786, 0.7125], ["O", 0.5442, 0.8553, 0.8163], ["O", 0.1966, 0.3378, 0.6584], ["O", 0.8655, 0.093, 0.8402], ["O", 0.578, 0.7019, 0.7705], ["O", 0.4974, 0.848, 0.8943], ["Zr", 0.8567, 0.5641, 0.8648], ["O", 0.5144, 0.5347, 0.6566], ["Zr", 0.3464, 0.5141, 0.6851], ["O", 0.2759, 0.6212, 0.712], ["O", 0.8489, 0.6834, 0.9604], ["Zr", 0.2837, 0.7272, 0.8762], ["O", 0.0984, 0.1869, 0.7891], ["O", 0.827, 0.6571, 0.6565], ["O", 0.161, 0.3399, 0.963], ["Zr", 0.1622, 0.1439, 0.6886], ["Zr", 0.4296, 0.4652, 0.8602], ["O", 0.5567, 0.0899, 0.7714], ["O", 0.2731, 0.3376, 0.7168], ["O", 0.8366, 0.1649, 0.655], ["Zr", 0.1758, 0.6392, 0.7532], ["O", 0.2298, 0.8401, 0.9075], ["O", 0.6701, 0.8459, 0.9609], ["O", 0.6031, 0.0659, 0.8502], ["O", 0.6941, 0.1613, 0.9083], ["O", 0.0713, 0.6562, 0.859], ["Zr", 0.7157, 0.6976, 0.6875], ["O", 0.0152, 0.4177, 0.7521], ["Zr", 0.2888, 0.0413, 0.9266], ["O", 0.4493, 0.1899, 0.9018], ["O", 0.3375, 0.6755, 0.964], ["O", 0.3468, 0.6766, 0.6562], ["O", 0.6974, 0.8502, 0.6576]]}, "structure_after_r2scan": {"lattice_angstrom": [[9.228, 5.328, 0.0], [-9.228, 5.328, 0.0], [0.0, 0.0, 44.242]], "sites_fractional": [["Si", 0.0095, 0.5058, 0.6214], ["Si", 0.1672, 0.8353, 0.6187], ["Si", 0.0002, 0.0021, 0.619], ["Si", 0.1696, 0.331, 0.6199], ["Si", 0.3367, 0.6668, 0.6184], ["Si", 0.3339, 0.1648, 0.6211], ["Si", 0.5042, 0.505, 0.6192], ["Si", 0.6739, 0.8356, 0.6195], ["Si", 0.4997, 0.9959, 0.6181], ["Si", 0.6678, 0.3304, 0.6209], ["Si", 0.8327, 0.6631, 0.6198], ["Si", 0.8357, 0.1672, 0.619], ["C", 0.1715, 0.6704, 0.6049], ["C", 0.3348, 0.0013, 0.6051], ["C", 0.1695, 0.1659, 0.6055], ["C", 0.3345, 0.4991, 0.6053], ["C", 0.5044, 0.8319, 0.6053], ["C", 0.5014, 0.334, 0.6072], ["C", 0.6697, 0.668, 0.6048], ["C", 0.8356, 0.0016, 0.6045], ["C", 0.6671, 0.1655, 0.6053], ["C", 0.8363, 0.4976, 0.6067], ["C", 0.999, 0.8332, 0.6059], ["C", 0.0043, 0.3354, 0.6064], ["Si", 0.1672, 0.6671, 0.5625], ["Si", 0.3334, 0.0005, 0.5625], ["Si", 0.1673, 0.1665, 0.5627], ["Si", 0.3331, 0.4996, 0.5625], ["Si", 0.5009, 0.8329, 0.5625], ["Si", 0.5, 0.3332, 0.5633], ["Si", 0.6671, 0.667, 0.5625], ["Si", 0.8335, 0.0, 0.5623], ["Si", 0.6667, 0.1667, 0.5627], ["Si", 0.8337, 0.499, 0.5633], ["Si", 0.9994, 0.8331, 0.5628], ["Si", 0.0009, 0.3339, 0.5632], ["C", 0.1667, 0.5, 0.5484], ["C", 0.3333, 0.8333, 0.5484], ["C", 0.1667, 1.0, 0.5484], ["C", 0.3333, 0.3333, 0.5484], ["C", 0.5, 0.6667, 0.5484], ["C", 0.5, 0.1667, 0.5484], ["C", 0.6667, 0.5, 0.5484], ["C", 0.8333, 0.8333, 0.5484], ["C", 0.6667, 1.0, 0.5484], ["C", 0.8333, 0.3333, 0.5484], ["C", 0.0, 0.6667, 0.5484], ["C", 0.0, 0.1667, 0.5484], ["Si", 0.1667, 0.5, 0.5056], ["Si", 0.3333, 0.8333, 0.5056], ["Si", 0.1667, 1.0, 0.5056], ["Si", 0.3333, 0.3333, 0.5056], ["Si", 0.5, 0.6667, 0.5056], ["Si", 0.5, 0.1667, 0.5056], ["Si", 0.6667, 0.5, 0.5056], ["Si", 0.8333, 0.8333, 0.5056], ["Si", 0.6667, 1.0, 0.5056], ["Si", 0.8333, 0.3333, 0.5056], ["Si", 0.0, 0.6667, 0.5056], ["Si", 0.0, 0.1667, 0.5056], ["C", 0.1667, 0.6667, 0.4913], ["C", 0.3333, 0.0, 0.4913], ["C", 0.1667, 0.1667, 0.4913], ["C", 0.3333, 0.5, 0.4913], ["C", 0.5, 0.8333, 0.4913], ["C", 0.5, 0.3333, 0.4913], ["C", 0.6667, 0.6667, 0.4913], ["C", 0.8333, 0.0, 0.4913], ["C", 0.6667, 0.1667, 0.4913], ["C", 0.8333, 0.5, 0.4913], ["C", 0.0, 0.8333, 0.4913], ["C", 0.0, 0.3333, 0.4913], ["Si", 0.1667, 0.6667, 0.4487], ["Si", 0.3333, 0.0, 0.4487], ["Si", 0.1667, 0.1667, 0.4487], ["Si", 0.3333, 0.5, 0.4487], ["Si", 0.5, 0.8333, 0.4487], ["Si", 0.5, 0.3333, 0.4487], ["Si", 0.6667, 0.6667, 0.4487], ["Si", 0.8333, 0.0, 0.4487], ["Si", 0.6667, 0.1667, 0.4487], ["Si", 0.8333, 0.5, 0.4487], ["Si", 0.0, 0.8333, 0.4487], ["Si", 0.0, 0.3333, 0.4487], ["C", 1.0, 0.5, 0.4346], ["C", 0.1667, 0.8333, 0.4346], ["C", 0.0, 0.0, 0.4346], ["C", 0.1667, 0.3333, 0.4346], ["C", 0.3333, 0.6667, 0.4346], ["C", 0.3333, 0.1667, 0.4346], ["C", 0.5, 0.5, 0.4346], ["C", 0.6667, 0.8333, 0.4346], ["C", 0.5, 1.0, 0.4346], ["C", 0.6667, 0.3333, 0.4346], ["C", 0.8333, 0.6667, 0.4346], ["C", 0.8333, 0.1667, 0.4346], ["Si", 1.0, 0.5, 0.3918], ["Si", 0.1667, 0.8333, 0.3918], ["Si", 0.0, 0.0, 0.3918], ["Si", 0.1667, 0.3333, 0.3918], ["Si", 0.3333, 0.6667, 0.3918], ["Si", 0.3333, 0.1667, 0.3918], ["Si", 0.5, 0.5, 0.3918], ["Si", 0.6667, 0.8333, 0.3918], ["Si", 0.5, 1.0, 0.3918], ["Si", 0.6667, 0.3333, 0.3918], ["Si", 0.8333, 0.6667, 0.3918], ["Si", 0.8333, 0.1667, 0.3918], ["C", 0.1667, 0.6667, 0.3775], ["C", 0.3333, 0.0, 0.3775], ["C", 0.1667, 0.1667, 0.3775], ["C", 0.3333, 0.5, 0.3775], ["C", 0.5, 0.8333, 0.3775], ["C", 0.5, 0.3333, 0.3775], ["C", 0.6667, 0.6667, 0.3775], ["C", 0.8333, 0.0, 0.3775], ["C", 0.6667, 0.1667, 0.3775], ["C", 0.8333, 0.5, 0.3775], ["C", 0.0, 0.8333, 0.3775], ["C", 0.0, 0.3333, 0.3775], ["H", 0.1667, 0.6667, 0.3533], ["H", 0.3333, 0.0, 0.3533], ["H", 0.1667, 0.1667, 0.3533], ["H", 0.3333, 0.5, 0.3533], ["H", 0.5, 0.8333, 0.3533], ["H", 0.5, 0.3333, 0.3533], ["H", 0.6667, 0.6667, 0.3533], ["H", 0.8333, 0.0, 0.3533], ["H", 0.6667, 0.1667, 0.3533], ["H", 0.8333, 0.5, 0.3533], ["H", 0.0, 0.8333, 0.3533], ["H", 0.0, 0.3333, 0.3533], ["Si", 0.9973, 0.4983, 0.0006], ["Si", 0.1617, 0.8323, 0.9995], ["Si", 0.9962, 0.9988, 0.0009], ["Si", 0.1615, 0.3304, 0.0004], ["Si", 0.3322, 0.6682, 0.0006], ["Si", 0.3295, 0.1645, 0.9995], ["Si", 0.4923, 0.4997, 0.0002], ["Si", 0.6649, 0.833, 0.9988], ["Si", 0.4955, 0.9974, 0.9986], ["Si", 0.6642, 0.3322, 0.0005], ["Si", 0.8334, 0.6697, 0.998], ["Si", 0.8287, 0.1601, 0.0009], ["C", 0.1638, 0.6663, 0.0137], ["C", 0.3304, 0.9977, 0.0134], ["C", 0.1645, 0.1659, 0.0141], ["C", 0.3277, 0.4991, 0.0149], ["C", 0.4994, 0.8341, 0.0137], ["C", 0.4973, 0.3331, 0.0133], ["C", 0.6646, 0.6659, 0.0127], ["C", 0.8294, 0.9969, 0.0149], ["C", 0.6625, 0.1643, 0.0137], ["C", 0.8313, 0.501, 0.0134], ["C", 0.9976, 0.8325, 0.0143], ["C", 0.9949, 0.3303, 0.0141], ["Si", 0.1661, 0.6667, 0.0567], ["Si", 0.3327, 0.9992, 0.0564], ["Si", 0.1664, 0.1666, 0.0568], ["Si", 0.3322, 0.4998, 0.0571], ["Si", 0.5003, 0.8337, 0.0566], ["Si", 0.4995, 0.3333, 0.0565], ["Si", 0.6667, 0.6669, 0.0562], ["Si", 0.8322, 0.9991, 0.0571], ["Si", 0.6655, 0.1658, 0.0567], ["Si", 0.8329, 0.5007, 0.0566], ["Si", 0.9994, 0.8328, 0.0567], ["Si", 0.9991, 0.3327, 0.0569], ["C", 0.1667, 0.5, 0.071], ["C", 0.3333, 0.8333, 0.071], ["C", 0.1667, 1.0, 0.071], ["C", 0.3333, 0.3333, 0.071], ["C", 0.5, 0.6667, 0.071], ["C", 0.5, 0.1667, 0.071], ["C", 0.6667, 0.5, 0.071], ["C", 0.8333, 0.8333, 0.071], ["C", 0.6667, 1.0, 0.071], ["C", 0.8333, 0.3333, 0.071], ["C", 0.0, 0.6667, 0.071], ["C", 0.0, 0.1667, 0.071], ["Si", 0.1667, 0.5, 0.1138], ["Si", 0.3333, 0.8333, 0.1138], ["Si", 0.1667, 1.0, 0.1138], ["Si", 0.3333, 0.3333, 0.1138], ["Si", 0.5, 0.6667, 0.1138], ["Si", 0.5, 0.1667, 0.1138], ["Si", 0.6667, 0.5, 0.1138], ["Si", 0.8333, 0.8333, 0.1138], ["Si", 0.6667, 1.0, 0.1138], ["Si", 0.8333, 0.3333, 0.1138], ["Si", 0.0, 0.6667, 0.1138], ["Si", 0.0, 0.1667, 0.1138], ["C", 0.1667, 0.6667, 0.1281], ["C", 0.3333, 0.0, 0.1281], ["C", 0.1667, 0.1667, 0.1281], ["C", 0.3333, 0.5, 0.1281], ["C", 0.5, 0.8333, 0.1281], ["C", 0.5, 0.3333, 0.1281], ["C", 0.6667, 0.6667, 0.1281], ["C", 0.8333, 0.0, 0.1281], ["C", 0.6667, 0.1667, 0.1281], ["C", 0.8333, 0.5, 0.1281], ["C", 0.0, 0.8333, 0.1281], ["C", 0.0, 0.3333, 0.1281], ["Si", 0.1667, 0.6667, 0.1707], ["Si", 0.3333, 0.0, 0.1707], ["Si", 0.1667, 0.1667, 0.1707], ["Si", 0.3333, 0.5, 0.1707], ["Si", 0.5, 0.8333, 0.1707], ["Si", 0.5, 0.3333, 0.1707], ["Si", 0.6667, 0.6667, 0.1707], ["Si", 0.8333, 0.0, 0.1707], ["Si", 0.6667, 0.1667, 0.1707], ["Si", 0.8333, 0.5, 0.1707], ["Si", 0.0, 0.8333, 0.1707], ["Si", 0.0, 0.3333, 0.1707], ["C", 1.0, 0.5, 0.1848], ["C", 0.1667, 0.8333, 0.1848], ["C", 0.0, 0.0, 0.1848], ["C", 0.1667, 0.3333, 0.1848], ["C", 0.3333, 0.6667, 0.1848], ["C", 0.3333, 0.1667, 0.1848], ["C", 0.5, 0.5, 0.1848], ["C", 0.6667, 0.8333, 0.1848], ["C", 0.5, 1.0, 0.1848], ["C", 0.6667, 0.3333, 0.1848], ["C", 0.8333, 0.6667, 0.1848], ["C", 0.8333, 0.1667, 0.1848], ["Si", 1.0, 0.5, 0.2276], ["Si", 0.1667, 0.8333, 0.2276], ["Si", 0.0, 0.0, 0.2276], ["Si", 0.1667, 0.3333, 0.2276], ["Si", 0.3333, 0.6667, 0.2276], ["Si", 0.3333, 0.1667, 0.2276], ["Si", 0.5, 0.5, 0.2276], ["Si", 0.6667, 0.8333, 0.2276], ["Si", 0.5, 1.0, 0.2276], ["Si", 0.6667, 0.3333, 0.2276], ["Si", 0.8333, 0.6667, 0.2276], ["Si", 0.8333, 0.1667, 0.2276], ["C", 0.1667, 0.6667, 0.2419], ["C", 0.3333, 0.0, 0.2419], ["C", 0.1667, 0.1667, 0.2419], ["C", 0.3333, 0.5, 0.2419], ["C", 0.5, 0.8333, 0.2419], ["C", 0.5, 0.3333, 0.2419], ["C", 0.6667, 0.6667, 0.2419], ["C", 0.8333, 0.0, 0.2419], ["C", 0.6667, 0.1667, 0.2419], ["C", 0.8333, 0.5, 0.2419], ["C", 0.0, 0.8333, 0.2419], ["C", 0.0, 0.3333, 0.2419], ["H", 0.1667, 0.6667, 0.2661], ["H", 0.3333, 0.0, 0.2661], ["H", 0.1667, 0.1667, 0.2661], ["H", 0.3333, 0.5, 0.2661], ["H", 0.5, 0.8333, 0.2661], ["H", 0.5, 0.3333, 0.2661], ["H", 0.6667, 0.6667, 0.2661], ["H", 0.8333, 0.0, 0.2661], ["H", 0.6667, 0.1667, 0.2661], ["H", 0.8333, 0.5, 0.2661], ["H", 0.0, 0.8333, 0.2661], ["H", 0.0, 0.3333, 0.2661], ["Zr", 0.3813, 0.6163, 0.8027], ["O", 0.0012, 0.0187, 0.6562], ["O", 0.2906, 0.8416, 0.8401], ["O", 0.1683, 0.8397, 0.6558], ["O", 0.3306, 0.5742, 0.8507], ["Zr", 0.9596, 0.7744, 0.7345], ["O", 0.6337, 0.4513, 0.772], ["O", 0.1532, 0.827, 0.9619], ["O", 0.1045, 0.005, 0.9118], ["Zr", 0.2413, 0.7506, 0.6845], ["O", 0.7831, 0.0184, 0.7767], ["O", 0.7039, 0.1409, 0.706], ["O", 0.1552, 0.9869, 0.7247], ["O", 0.9068, 0.7104, 0.9029], ["Zr", 0.1187, 0.2657, 0.7507], ["O", 0.793, 0.3521, 0.8518], ["O", 0.6354, 0.8571, 0.7142], ["O", 0.6147, 0.4409, 0.8711], ["O", 0.256, 0.2551, 0.8472], ["O", 0.8773, 0.8659, 0.705], ["O", 0.1609, 0.5748, 0.8017], ["O", 0.3022, 0.4502, 0.7664], ["O", 0.2718, 0.956, 0.7906], ["Zr", 0.5366, 0.1333, 0.6861], ["O", 0.4115, 0.4871, 0.9045], ["O", 0.8194, 0.1497, 0.9634], ["O", 0.5117, 0.5483, 0.7128], ["O", 0.6573, 0.3097, 0.6583], ["Zr", 0.0963, 0.7483, 0.8153], ["Zr", 0.0514, 0.6597, 0.9288], ["Zr", 0.4674, 0.3987, 0.7456], ["Zr", 0.6115, 0.9462, 0.9298], ["O", 0.4947, 0.9914, 0.9608], ["Zr", 0.2484, 0.1301, 0.8132], ["O", 0.8695, 0.623, 0.8221], ["Zr", 0.5875, 0.2172, 0.868], ["O", 0.4708, 0.5002, 0.9637], ["O", 0.7692, 0.9195, 0.9024], ["Sr", 0.9125, 0.2946, 0.8113], ["O", 0.4969, 0.515, 0.819], ["Sr", 0.6259, 0.4875, 0.9281], ["O", 0.4864, 0.9801, 0.655], ["Sr", 0.8692, 0.426, 0.6964], ["O", 0.9828, 0.9932, 0.9647], ["O", 0.4824, 0.2287, 0.7224], ["Zr", 0.46, 0.9791, 0.8134], ["O", 0.037, 0.5287, 0.6576], ["Zr", 0.2963, 0.4997, 0.9388], ["O", 0.0521, 0.7022, 0.7702], ["Zr", 0.3552, 0.0425, 0.748], ["Zr", 0.6827, 0.9136, 0.8577], ["O", 0.4493, 0.1614, 0.8308], ["O", 0.8657, 0.7994, 0.7738], ["O", 0.8695, 0.4649, 0.9091], ["O", 0.1723, 0.5604, 0.9113], ["Zr", 0.5951, 0.8806, 0.7561], ["Zr", 0.804, 0.0232, 0.6895], ["O", 0.6742, 0.3317, 0.9627], ["Zr", 0.8983, 0.9641, 0.8054], ["O", 0.9979, 0.1483, 0.7126], ["O", 0.3232, 0.2066, 0.7693], ["Zr", 0.9082, 0.88, 0.9275], ["Zr", 0.815, 0.3042, 0.9382], ["O", 0.08, 0.6789, 0.7158], ["O", 0.3255, 0.1529, 0.6592], ["O", 0.9913, 0.4926, 0.9628], ["O", 0.7445, 0.7923, 0.8328], ["O", 0.3277, 0.1561, 0.9629], ["O", 0.0698, 0.9367, 0.823], ["Zr", 0.6987, 0.6234, 0.798], ["O", 0.3678, 0.7525, 0.767], ["O", 0.7905, 0.5972, 0.7176], ["O", 0.375, 0.9361, 0.7104], ["O", 0.5207, 0.8254, 0.8202], ["O", 0.1874, 0.3264, 0.6574], ["O", 0.8621, 0.0717, 0.8394], ["O", 0.5759, 0.6939, 0.7743], ["O", 0.4937, 0.8336, 0.8931], ["Zr", 0.8515, 0.5519, 0.8659], ["O", 0.5087, 0.5282, 0.6564], ["Zr", 0.3347, 0.4906, 0.6847], ["O", 0.2541, 0.5857, 0.7116], ["O", 0.8435, 0.6797, 0.9604], ["Zr", 0.2775, 0.707, 0.8754], ["O", 0.0765, 0.1644, 0.7918], ["O", 0.8162, 0.6499, 0.6563], ["O", 0.1579, 0.3349, 0.9633], ["Zr", 0.1519, 0.1094, 0.6884], ["Zr", 0.4143, 0.4375, 0.8608], ["O", 0.5311, 0.0394, 0.7692], ["O", 0.2683, 0.3052, 0.714], ["O", 0.8349, 0.1616, 0.6556], ["Zr", 0.1605, 0.6011, 0.7537], ["O", 0.227, 0.8242, 0.907], ["O", 0.6676, 0.8404, 0.9611], ["O", 0.6104, 0.059, 0.848], ["O", 0.6889, 0.1478, 0.9085], ["O", 0.0643, 0.6311, 0.8584], ["Zr", 0.7016, 0.682, 0.688], ["O", 0.0171, 0.3791, 0.7538], ["Zr", 0.2841, 0.0248, 0.9274], ["O", 0.4414, 0.1688, 0.9011], ["O", 0.3358, 0.6713, 0.9635], ["O", 0.3374, 0.661, 0.6562], ["O", 0.6943, 0.8426, 0.6568]]}, "definitions": "The barrier for holes is the channel's valence edge less the insulator's, and that for electrons is the insulator's conduction edge less the channel's. By our own rule, the glass's valence edge passes over one filled level for every 20 anions, which in oxides usually puts it 0.2 to 0.7 eV under the highest, and with nitrogen can put it further. Its conduction edge passes over up to as many empty levels that are spread over fewer than ten atoms.", "run_times": ["r²SCAN and HSE06 on the channel's crystal (8 atoms): 8 s on 16 vCPUs (Intel Xeon).", "melt, quench and vibrations of the glass with PET-MAD, 6 runs (99 atoms): 1,407 to 3,397 s each on 4 vCPUs (AMD EPYC).", "r²SCAN relaxation of the glass in the DFT code, 6 runs (99 atoms): 95 to 653 s each on 16 vCPUs (AMD EPYC, Intel Xeon).", "levels of the glass in the DFT code, once with HSE06 and twice with dielectric-dependent PBE0, 6 runs (99 atoms): 239 to 383 s each on 16 vCPUs (AMD EPYC, Intel Xeon).", "melt and quench of the insulator on the channel with PET-MAD, 10 runs (273 atoms): 1,132 to 1,866 s each on 16 vCPUs (AMD EPYC).", "r²SCAN relaxation of the stack in the DFT code, 10 runs (369 atoms): 222 to 398 s each on 16 vCPUs (AMD EPYC, Intel Xeon)."]}